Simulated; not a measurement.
{"formula": "Al2SiO5", "space_group": "Pnma", "property": "point defect", "of": {"defect": "B on Si's site"}, "method": {"name": "HSE06 supercell at one k-point, with the atoms held where r²SCAN left them after a search in PBEsol, and corrected for its size", "program": "VASP 6.6.1, with our DFT code for the band gap and the permittivities, and pydefect 0.10.1 for the correction"}, "notes": ["Charges from +1 to −1 were calculated, in a supercell of 64 atoms whose images lie 9.5 Å apart. There, at one mean-value k-point, away from Γ, VASP relaxed nine defect structures with PBEsol, and then, with r²SCAN, the best at each charge that the defect held. A relaxation stops, often at its first step in the second functional, once it is predicted to gain under 4 meV more in the first or 8 meV in the second, and that gain is counted. One that runs out of steps may have up to 50 meV left. The size correction (after Kumagai and Oba) uses a static permittivity of 6.5 to 7.5 by axis.", "Each charge's spin was chosen at a k-point that splits degenerate levels, and in PBEsol unless another came close there, so a higher one may be the true one. Only the nearest neighbours are listed, so longer bonds may be left out.", "The remaining notes are on the crystal's structure and ground state.", "The gap in r²SCAN is typically 20 to 30% too narrow, by our tests."], "caution": "Some of these results are doubtful; see the notes after them.", "values": {"host_band_gap_eV": 7.07, "stable_charges": null, "transition_levels": [{"charges": "+1/0", "above_valence_band_eV": null, "below_conduction_band_eV": null}, {"charges": "0/-1", "above_valence_band_eV": 1.53, "below_conduction_band_eV": 5.55}]}, "structure": {"cell": {"a": 7.68, "b": 5.767, "c": 7.499}, "sites": [["Al", "4a", 0, 0, 0], ["Al", "4c", 0.1549, 0.25, 0.3575], ["Si", "4c", 0.3403, 0.25, 0.8464], ["O", "4c", 0.0017, 0.25, 0.5231], ["O", "4c", 0.0665, 0.25, 0.1431], ["O", "4c", 0.4091, 0.25, 0.6399], ["O", "8d", 0.2227, 0.0143, 0.8742]], "relaxed_in": "r²SCAN", "starting_structure": "a measured one from the Crystallography Open Database"}, "ground_state": {"method": "r²SCAN", "program": "our DFT code", "energy_above_hull_meV_per_atom": 0, "magnetic_order": "none"}, "notes_on_the_results": {"notes": ["VASP then ran HSE06 on three of the defect's structures and on the perfect cell, with the atoms held. Those are the states that were stable in r²SCAN or might become so, and the hybrid hasn't tested any other charge. The valence-band top is the perfect cell's highest level, moved by r²SCAN's step from its k-point to the true top, and the gap of 7.1 eV is HSE06's by our DFT code.", "The study in r²SCAN has these doubts. At a charge of +1, but for the move of the valence-band top to HSE06's, holes are bound hardly more deeply than in the perfect crystal, if at all, and may lie on the host. So that charge isn't counted. Whether a charge more positive than 0 is stable isn't known, since that turns on an energy that this method can't give. The hybrid ran only on its structures, so a level beside a charge of +1 isn't settled here either.", "As the Fermi level rises through the gap, the defect's charge seems to go from +1 to 0, then −1. (+1/0) isn't settled, and came out 0.16 eV above the valence-band top and 6.91 eV below the conduction-band bottom. (0/−1) lies 1.53 eV above the valence-band top and 5.55 eV below the conduction-band bottom.", "Counting from the valence-band top, the study from r²SCAN's energies, in the same gap, has (+1/0) at 0.75 eV; (0/−1) at 1.80 eV. Not all of that study's levels are settled.", "At a charge of −1, it has 4 O at 1.42 to 1.53 Å, where Si had 4 O at 1.58 to 1.65 Å. At a charge of 0, with one unpaired electron and 82% of the atoms' spin on two O, it has 4 O at 1.45 to 1.50 Å, where Si had 4 O at 1.58 to 1.65 Å. At a charge of +1, with two unpaired electrons and 34% of the atoms' spin on one O, it has 4 O at 1.47 to 1.49 Å, where Si had 4 O at 1.58 to 1.65 Å.", "At a charge of 0, HSE06 leaves a force of 1.3 eV/Å, net of any in the perfect cell, on an atom, so that state might gain up to some tenths of an eV by relaxing.", "HSE06 often makes so wide a gap too narrow, by a few tenths of an eV or, in the widest, by over 2 eV, so levels may lie further from one edge or both than is given, and one just inside the true gap may be missed.", "Another form of this crystal is 5 meV per atom lower, so this one may be unstable to a distortion that this supercell can't hold."], "on_the_method": {"known_error": "Only two deep acceptors' levels were checked, which were 0.06 and 0.13 eV deeper than measured."}}, "run_times": {"this_property": ["Our DFT code, r²SCAN single point (32 atoms, 36 k-points): 11 s on 4 vCPUs (AMD EPYC).", "Our DFT code, HSE06 single point with band energies (32 atoms, 16 k-points, bands at 2 k-points): 62 s on 16 vCPUs (AMD EPYC).", "Our DFT code, r²SCAN single point with band energies (32 atoms, 54 k-points, bands at 4 k-points): 15 s on 4 vCPUs (AMD EPYC).", "Our DFT code, r²SCAN DFPT Γ-point phonons, permittivity and Born charges with their ground state (32 atoms, 36 k-points, further k-points of its own for the field's response): 47 s on 16 vCPUs (AMD EPYC).", "pydefect, finite-size charge corrections, 11 runs: 2 to 3 s each on 4 vCPUs, summing to 24 s.", "Its runs, timed or not, include those on the perfect crystal, and the semilocal search for the defect's structures."]}}